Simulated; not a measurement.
{"formula": "AgMg2InSe4", "space_group": "I-42m", "property": "refractive index and optical absorption", "method": {"name": "r²SCAN+rVV10 by independent particles, moved to HSE06's gap, without excitons, local fields, phonons or spin–orbit coupling", "program": "dft", "known_error": "In our tests on 54 crystals with direct gaps over 1.2 eV, it missed the refractive index measured below the gap by 3% on average, while Abbe numbers were about a quarter too high, and absorption near the edge was often only half the measured."}, "notes": ["The onsets share the error of HSE06's gap. In our tests on 80 compounds of Cu or Ag, HSE06 missed the measured gap by 0.35 eV on average, and was usually too narrow.", "The remaining notes are on the crystal's structure and ground state.", "r²SCAN+rVV10 puts Cu's and Ag's filled d levels too high, so such a compound's gap is typically 0.6 to 1.1 eV too narrow, and can close."], "caution": "Some of these results are doubtful; see the notes after them.", "structure": {"cell": {"a": 6.045, "c": 11.727}, "sites": [["Ag", "2a", 0, 0, 0], ["Mg", "4d", 0, 0.5, 0.25], ["In", "2b", 0, 0, 0.5], ["Se", "8i", 0.2457, 0.2457, 0.3709]], "relaxed_in": "r²SCAN+rVV10", "starting_structure": "a calculated one from the Alexandria database"}, "values": {"refractive_index_at_long_wavelengths": 2.35, "electronic_permittivity": 5.5, "refractive_index_at_589_nm": 2.57, "refractive_index_at_589_nm_by_polarisation": {"across c": 2.59, "along c": 2.54}, "birefringence_at_long_wavelengths": 0.022, "birefringence_at_589_nm": 0.054, "abbe_number": null, "onset_of_direct_absorption_at_1_per_μm_eV": 2.24, "onset_above_band_gap_eV": 0.03, "onset_of_direct_absorption_at_10_per_μm_eV": 3.29, "direct_absorption_at_589_nm_per_μm": 0, "efficiency_of_an_ideal_solar_cell_0.5_μm_thick_by_direct_absorption_percent": 17.1}, "ground_state": {"method": "r²SCAN+rVV10", "program": "dft", "energy_above_hull_meV_per_atom": 17, "magnetic_order": "none"}, "notes_on_the_results": {"notes": ["Every transition is moved up by 0.52 eV, which makes the least direct gap 2.21 eV, as in HSE06. That is also its band gap.", "The transition across r²SCAN+rVV10's least direct gap, at Γ, is allowed: its Kane energy 2|p|²/m is 5.5 eV, as a mean over polarisations (8.3 across c and 0.00 along c). That is summed over the 2 transitions within about 0.03 eV of the lowest. Another strong transition lies only 0.06 eV higher, and isn't counted.", "The polarisations' onsets lie close together: their spread, from where one reaches 1 per μm to where all do, is 0.06 eV.", "Up to 9 eV, the mean ε₂, smoothed, has peaks of 5.4 at 3.7 eV, 6.9 at 5.4 eV and 8.4 at 6.4 eV.", "The mean index rises by 0.1719 from 656 to 486 nm, for an Abbe number of 9.2, which doesn't count, since the crystal absorbs at or near those wavelengths.", "Sunlight (AM1.5G) offers 10.4 mA/cm² above the band gap of 2.21 eV, of which a film 500 nm thick on a mirror, with no reflection at its front, absorbs 9.8. With only the radiative loss of a perfect absorber with that gap, a film's efficiency would be 17.1%.", "Spin–orbit coupling, which is left out, narrows the band gap by 0.08 eV, and may move the onsets by as much."]}, "run_times": {"this_property": ["HSE06 single point (8 atoms, 75 k-points): 21 s on 16 vCPUs (AMD EPYC).", "r²SCAN+rVV10 single point with independent-particle optics, 2 runs (8 atoms, 75 k-points): 16 s (1 k-point for the optics, 15 empty bands) and 55 s (39 empty bands) on 4 vCPUs (AMD EPYC).", "Together these used 10 vCPU-minutes."]}}